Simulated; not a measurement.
{"formula": "BPO4", "space_group": "I-4", "property": "the gap and the moments in a hybrid functional", "method": {"name": "a hybrid functional, starting from the crystal as relaxed in r²SCAN", "program": "dft", "settings": {"hybrid": "B3LYP"}, "run_in": "B3LYP", "as_run": ["The DFT code calculated the crystal as relaxed in r²SCAN, with no atom moved, in B3LYP, which has 20% exact exchange at every range, with parameters fitted to molecules."], "in_general": "Bands and any moments are made self-consistent in the hybrid from the ground state's magnetic order, with atoms held and without spin–orbit coupling. The less a crystal screens, the more exact exchange it needs. In our tests against 125 nonmagnetic solids' measured gaps, HSE06 was mostly nearer where PBE0 gave under 5 eV, which averaged 0.5 too wide. PBE0 was nearer above. Beyond 6.5 eV both fell short. The DFT code gives the levels and the moments, and our own scripts find the band edges among them."}, "notes": ["The DFT code calculated the crystal as relaxed in r²SCAN, with no atom moved, in B3LYP, which has 20% exact exchange at every range, with parameters fitted to molecules."], "values": {"band_gap_by_B3LYP_in_eV": 9.78}, "structure": {"cell": {"a": 4.352, "c": 6.659}, "sites": [["B", "2a", 0, 0, 0], ["P", "2c", 0, 0.5, 0.25], ["O", "8g", 0.1387, 0.2414, 0.1231]], "relaxed_in": "r²SCAN", "starting_structure": "a measured one from the Crystallography Open Database"}, "notes_on_the_results": {"notes": ["Band gap (B3LYP): 9.78 eV, indirect, from the zone-boundary point k = (0, 0, 1) to Γ. The least direct gap is 10.02 eV, at Γ. r²SCAN's own gap is 8.26 eV, and its least direct gap is 8.47 eV. Here k is in the reciprocal axes of the conventional cell."]}, "run_times": {"this_calculation": ["B3LYP single point with band energies (6 atoms, 75 k-points, bands at 6 k-points): 8 s on 16 vCPUs (AMD EPYC)."]}}